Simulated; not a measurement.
{"formula": "C12H10CrO3S", "space_group": "P2_1", "property": "spin–orbit splittings at the band edges", "method": {"name": "r²SCAN with spin–orbit coupling", "program": "dft", "known_error": "In our tests on 11 semiconductors with no atom heavier than tellurium, r²SCAN's split-off energies were typically 5% under the measured ones (in Carrier and Wei, arXiv:cond-mat/0403409), while its gaps are usually too narrow, and its spin splittings have had only one test against measurement (Sakano et al., arXiv:1205.3005)."}, "notes": ["The bands, and so the gap, were made self-consistent with spin–orbit coupling, with no atom moved.", "Coordinates of k are in the reciprocal axes of the conventional cell.", "The remaining notes are on the crystal's structure and ground state.", "In a crystal of molecules, the gap in r²SCAN+rVV10 was typically 35 to 45% narrower than by G₀W₀ in our tests."], "values": {"r²SCAN_gap_without_the_coupling_eV": 3.27, "r²SCAN_gap_with_the_coupling_eV": 3.27, "valence_top_at": "Γ", "conduction_bottom_at": "zone-boundary point k = (0.5, 0, 0)", "valence_spin_splitting_meV": 0, "valence_spin_splitting_coefficient_α_eV_Å": "under 0.05", "conduction_spin_splitting_meV": 0, "conduction_spin_splitting_coefficient_α_eV_Å": "under 0.05"}, "structure": {"cell": {"a": 6.447, "b": 8.739, "c": 10.038, "beta": 92.66}, "sites": [["Cr", "2a", 0.0385, -0.0014, 0.2395], ["H", "2a", 0.08, 0.2644, 0.5131], ["H", "2a", 0.1888, 0.3504, 0.0991], ["H", "2a", 0.2247, 0.967, 0.5201], ["H", "2a", 0.3033, 0.7516, 0.3669], ["H", "2a", 0.3586, 0.0703, 0.0421], ["H", "2a", 0.3748, 0.8038, 0.1303], ["H", "2a", 0.3452, 0.3143, 0.5076], ["H", "2a", 0.4109, 0.8896, 0.7256], ["H", "2a", 0.4204, 0.8434, 0.8967], ["H", "2a", 0.4874, 0.5239, 0.1569], ["C", "2a", 0.0965, 0.5791, 0.9062], ["C", "2a", 0.1094, 0.3232, 0.7922], ["C", "2a", 0.1638, 0.5785, 0.6617], ["C", "2a", 0.2074, 0.2808, 0.4467], ["C", "2a", 0.2527, 0.1411, 0.3671], ["C", "2a", 0.26, 0.9895, 0.4174], ["C", "2a", 0.2804, 0.3357, 0.1924], ["C", "2a", 0.2903, 0.1704, 0.2328], ["C", "2a", 0.3057, 0.8687, 0.3314], ["C", "2a", 0.3369, 0.0482, 0.1467], ["C", "2a", 0.3465, 0.8982, 0.1964], ["C", "2a", 0.4972, 0.4027, 0.1811], ["O", "2a", 0.1848, 0.6321, 0.9987], ["O", "2a", 0.2077, 0.2144, 0.8152], ["O", "2a", 0.2841, 0.6383, 0.5966], ["S", "2a", 0.1359, 0.428, 0.324]], "relaxed_in": "r²SCAN+rVV10", "starting_structure": "a measured one from the Crystallography Open Database"}, "ground_state": {"method": "r²SCAN+rVV10", "program": "dft", "energy_above_hull_meV_per_atom": 277, "magnetic_order": "none"}, "notes_on_the_results": {"notes": ["Without the coupling, neither edge is a threefold level that lies clear of the other bands, so no split-off energy is given.", "Spins at the valence edge: the band's two branches lie within 1 meV of each other. Near Γ they have no splitting that is linear in k, or one with a coefficient under 0.05 eV Å. The fit gives about 0.017, which is too small to be resolved here.", "Spins at the conduction edge: the band's two branches lie within 1 meV of each other. Near the zone-boundary point k = (0.5, 0, 0) they have no splitting that is linear in k, or one with a coefficient under 0.05 eV Å."]}, "run_times": {"this_property": ["r²SCAN single point, 2 runs (54 atoms): 15 s (72 k-points) and 19 s (24 k-points) on 16 vCPUs.", "r²SCAN single point with band energies, 3 runs (54 atoms, 24 k-points): from 19 s (bands at 55 k-points) to 31 s (bands at 27 k-points) on 16 vCPUs, summing to 78 s.", "r²SCAN+SOC single point with band energies (54 atoms, 24 k-points, with a search for the band edges over many further k-points): 1.7 min on 16 vCPUs (AMD EPYC).", "Together these used 58 vCPU-minutes."]}}